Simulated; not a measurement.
{"formula": "PbGa2O5", "space_group": "Cmcm", "property": "refractive index and optical absorption", "method": {"name": "r²SCAN by independent particles, moved to HSE06's gap, without excitons, local fields, phonons or spin–orbit coupling", "program": "dft", "known_error": "In our tests on 54 crystals with direct gaps over 1.2 eV, it missed the refractive index measured below the gap by 3% on average, while Abbe numbers were about a quarter too high, and absorption near the edge was often only half the measured."}, "notes": ["If p, d or f levels of Pb form a band edge, spin–orbit coupling mixes them, which can brighten a weak or forbidden transition, though not one that parity forbids.", "The onsets share the error of HSE06's gap. In our tests on 31 oxides and halides of Zn, Cd, Ga, In, Ge, Sn or Sb, HSE06's gap was nearly always narrower than the measured one, by 0.55 eV on average.", "The remaining notes are on the crystal's structure and ground state.", "The gap in r²SCAN is typically 20 to 30% too narrow, by our tests."], "structure": {"cell": {"a": 3.731, "b": 10.112, "c": 10.578}, "sites": [["Pb", "4c", 0, 0.1845, 0.25], ["Ga", "8f", 0, 0.136, 0.5536], ["O", "4c", 0, 0.7851, 0.25], ["O", "8f", 0, 0.0432, 0.107], ["O", "8f", 0, 0.3069, 0.0653]], "relaxed_in": "r²SCAN", "starting_structure": "a guess, made by putting other elements into a known structure and scaling its cell"}, "values": {"refractive_index_at_long_wavelengths": 2.07, "electronic_permittivity": 4.28, "refractive_index_at_589_nm": 2.17, "refractive_index_at_589_nm_by_polarisation": {"along a": 2.07, "along b": 2.14, "along c": 2.3}, "birefringence_at_long_wavelengths": 0.175, "birefringence_at_589_nm": 0.222, "abbe_number": null, "onset_of_direct_absorption_at_1_per_μm_eV": 2.87, "onset_above_band_gap_eV": 0.68, "onset_of_direct_absorption_at_10_per_μm_eV": 3.43, "direct_absorption_at_589_nm_per_μm": 0, "efficiency_of_an_ideal_solar_cell_0.5_μm_thick_by_direct_absorption_percent": 4.7}, "ground_state": {"method": "r²SCAN", "program": "dft", "energy_above_hull_meV_per_atom": 92, "magnetic_order": "none"}, "notes_on_the_results": {"notes": ["Every transition is moved up by 0.90 eV, which makes the least direct gap 2.44 eV, as in HSE06. The band gap in HSE06 is 2.19 eV, and without phonons nothing is absorbed between the two.", "The transition across r²SCAN's least direct gap, at Γ, is forbidden or nearly so: its Kane energy 2|p|²/m is under 0.01 eV. The first transition at that point whose mean Kane energy is 1 eV or more lies 0.42 eV higher.", "Direct absorption that is under 1 per μm, but can still matter in a thick piece, begins at the least direct gap of 2.44 eV.", "The polarisations' onsets lie close together: their spread, from where one reaches 1 per μm to where all do, is 0.07 eV.", "Up to 9 eV, the mean ε₂, smoothed by 0.1 eV, has peaks of 3.7 at 4.6 eV and 3.3 at 8.1 eV.", "The mean index rises by 0.1056 from 656 to 486 nm, for an Abbe number of 11.1, which doesn't count, since the crystal absorbs at or near those wavelengths.", "Sunlight (AM1.5G) offers 10.8 mA/cm² above the band gap of 2.19 eV, of which a film 500 nm thick on a mirror, with no reflection at its front, absorbs 2.8 by direct transitions. With only the radiative loss of a perfect absorber with that gap, a film's efficiency would be 4.7%."]}, "run_times": {"this_property": ["HSE06 single point with band energies (16 atoms, 96 k-points, bands at 3 k-points): 17 s on 16 vCPUs (AMD EPYC).", "r²SCAN single point with independent-particle optics (16 atoms, 80 k-points, 40-point k-mesh for the optics, 115 bands, k·p interpolation between the k-points): 81 s on 4 vCPUs (Intel Xeon).", "r²SCAN single point with independent-particle optics (16 atoms, 80 k-points, 1 k-point for the optics, 23 empty bands): 11 s on 4 vCPUs (AMD EPYC).", "Together these used 11 vCPU-minutes."]}}